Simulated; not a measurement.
{"formula": "YScS3", "space_group": "Pnma", "property": "phonon spectrum", "method": {"name": "harmonic phonons by finite displacements in r²SCAN", "program": "The DFT code for the forces and phonopy 4.13 for the interpolation, with our own scripts for the force constants and sums", "known_error": "In our tests of r²SCAN on insulators without moments, the highest optical frequency at Γ, without any longitudinal shift, was typically 1.3% from the measured one (91 crystals) and the entropy at 298 K 1.2% (62), with nine in ten within about 6 and 4%, but one soft polar mode was 30% too low."}, "notes": ["The force constants are from frozen waves at 8 distinct wavevectors, on a superlattice that is at least 7 Å across.", "The LO–TO splitting is from Born charges and ε∞ found by perturbation theory with r²SCAN.", "The optical frequencies at Γ are without the shift of the longitudinal modes.", "On a superlattice under 10 Å across the displacements may be off by 5% or more, since it has few of the long waves on which they rest.", "The sums over the modes are given whether or not the crystal survives to each temperature, and leave out anharmonicity and thermal expansion.", "An instability between the calculated wavevectors could be missed, as could a weak one to a uniform strain.", "The Debye temperature is that of a Debye spectrum with the same mean frequency, and can lie far from the usual one, which rests on the sound waves.", "The dispersion's lines are in the reciprocal axes of the conventional cell, and run from Γ up to the wave that doubles the primitive cell. A point with * is interpolated, which is least sure for the lowest branches, and can make a real mode imaginary. At ζ = 0 the longitudinal modes have their shift for that direction. On a superlattice under 10 Å across, a low mode with * can be off by half or more, as one was in our test of HfVGe.", "Wavevectors q are in the reciprocal axes of the conventional cell."], "caution": "The crystal's structure or ground state is in some doubt; see the notes after the results.", "values": {"has_imaginary_modes": false, "highest_frequency_cm-1": 396, "optical_frequencies_at_gamma_cm-1": [50, 75, 76, 78, 83, 91, 93, 99, 111, 116, 119, 120, 126, 134, 141, 154, 158, 160, 173, 178, 180, 182, 183, 190, 191, 192, 192, 204, 209, 220, 224, 231, 233, 235, 236, 238, 241, 247, 251, 252, 258, 268, 269, 269, 274, 285, 292, 305, 306, 317, 322, 323, 324, 331, 332, 339, 394], "highest_longitudinal_frequency_at_gamma_cm-1": 396, "frequencies_at_zone_boundary_cm-1": {"q = (1/2, 0, 1/2)": [28, 28, 58, 58, 64, 64, 82, 82, 85, 85, 115, 115, 120, 120, 123, 123, 133, 133, 147, 147, 167, 167, 173, 173, 187, 187, 189, 189, 190, 190, 220, 220, 228, 228, 240, 240, 244, 244, 248, 248, 259, 259, 260, 260, 261, 261, 278, 278, 285, 285, 290, 290, 324, 324, 325, 325, 344, 344, 370, 370], "q = (1/2, 0, 0)": [34, 34, 59, 59, 62, 62, 86, 86, 86, 86, 105, 105, 112, 112, 129, 129, 135, 135, 156, 156, 158, 158, 176, 176, 186, 186, 190, 190, 194, 194, 220, 220, 228, 228, 238, 238, 245, 245, 248, 248, 259, 259, 260, 260, 263, 263, 268, 268, 285, 285, 297, 297, 322, 322, 331, 331, 344, 344, 367, 367], "q = (0, 0, 1/2)": [35, 35, 42, 42, 69, 69, 80, 80, 92, 92, 103, 103, 115, 115, 124, 124, 133, 133, 148, 148, 171, 171, 186, 186, 187, 187, 192, 192, 193, 193, 211, 211, 226, 226, 234, 234, 236, 236, 240, 240, 251, 251, 253, 253, 268, 268, 277, 277, 296, 296, 304, 304, 318, 318, 330, 330, 334, 334, 395, 395], "q = (0, 1/2, 0)": [74, 74, 83, 83, 110, 110, 116, 116, 123, 123, 126, 126, 151, 151, 161, 161, 171, 171, 174, 174, 184, 184, 197, 197, 201, 201, 208, 208, 215, 215, 228, 228, 238, 238, 238, 238, 249, 249, 252, 252, 261, 261, 268, 268, 274, 274, 279, 279, 287, 287, 296, 296, 307, 307, 309, 309, 326, 326, 330, 330], "q = (0, 1/2, 1/2)": [74, 74, 83, 83, 111, 111, 112, 112, 122, 122, 128, 128, 154, 154, 160, 160, 167, 167, 173, 173, 186, 186, 196, 196, 202, 202, 202, 202, 225, 225, 228, 228, 230, 230, 242, 242, 244, 244, 258, 258, 260, 260, 266, 266, 273, 273, 282, 282, 288, 288, 293, 293, 307, 307, 309, 309, 326, 326, 330, 330], "q = (1/2, 1/2, 0)": [78, 78, 78, 78, 117, 117, 117, 117, 129, 129, 129, 129, 159, 159, 159, 159, 167, 167, 167, 167, 184, 184, 184, 184, 209, 209, 209, 209, 217, 217, 217, 217, 242, 242, 242, 242, 248, 248, 248, 248, 263, 263, 263, 263, 279, 279, 279, 279, 290, 290, 290, 290, 313, 313, 313, 313, 326, 326, 326, 326], "q = (1/2, 1/2, 1/2)": [78, 78, 78, 78, 117, 117, 117, 117, 129, 129, 129, 129, 158, 158, 158, 158, 168, 168, 168, 168, 184, 184, 184, 184, 209, 209, 209, 209, 217, 217, 217, 217, 238, 238, 238, 238, 252, 252, 252, 252, 263, 263, 263, 263, 276, 276, 276, 276, 292, 292, 292, 292, 314, 314, 314, 314, 325, 325, 325, 325]}, "dispersion_cm-1": {"(ζ, 0, 0)": {"ζ = 0": [0, 0, 0, 50, 75, 76, 78, 88, 91, 93, 99, 111, 119, 120, 126, 130, 134, 141, 154, 158, 166, 173, 178, 182, 183, 184, 191, 191, 192, 192, 204, 209, 220, 231, 233, 235, 236, 238, 240, 241, 251, 252, 258, 267, 268, 269, 269, 285, 292, 305, 306, 315, 317, 322, 323, 331, 332, 339, 345, 396], "ζ = 1/4*": [29, 34, 44, 55, 63, 66, 76, 81, 89, 93, 95, 110, 117, 125, 129, 133, 136, 139, 148, 152, 165, 166, 172, 177, 183, 189, 190, 191, 193, 199, 212, 212, 225, 230, 231, 237, 237, 245, 247, 248, 253, 253, 257, 262, 266, 266, 270, 284, 284, 291, 304, 309, 319, 322, 326, 327, 338, 345, 352, 387], "ζ = 1/2": [34, 34, 59, 59, 62, 62, 86, 86, 86, 86, 105, 105, 112, 112, 129, 129, 135, 135, 156, 156, 158, 158, 176, 176, 186, 186, 190, 190, 194, 194, 220, 220, 228, 228, 238, 238, 245, 245, 248, 248, 259, 259, 260, 260, 263, 263, 268, 268, 285, 285, 297, 297, 322, 322, 331, 331, 344, 344, 367, 367]}, "(0, ζ, 0)": {"ζ = 0": [0, 0, 0, 50, 75, 76, 78, 83, 91, 93, 99, 111, 116, 119, 120, 126, 134, 141, 154, 158, 160, 173, 178, 180, 183, 190, 191, 191, 192, 192, 204, 209, 220, 224, 231, 233, 235, 238, 241, 247, 250, 251, 258, 268, 269, 269, 274, 285, 292, 305, 306, 317, 322, 323, 324, 331, 332, 339, 376, 394], "ζ = 1/4*": [61, 63, 77, 92, 95, 96, 105, 110, 116, 117, 132, 136, 136, 136, 145, 148, 149, 156, 167, 177, 178, 183, 184, 185, 193, 196, 198, 198, 211, 215, 216, 217, 218, 219, 220, 226, 245, 249, 249, 254, 258, 262, 263, 272, 276, 281, 281, 288, 293, 296, 297, 304, 307, 307, 308, 309, 316, 337, 338, 365], "ζ = 1/2": [74, 74, 83, 83, 110, 110, 116, 116, 123, 123, 126, 126, 151, 151, 161, 161, 171, 171, 174, 174, 184, 184, 197, 197, 201, 201, 208, 208, 215, 215, 228, 228, 238, 238, 238, 238, 249, 249, 252, 252, 261, 261, 268, 268, 274, 274, 279, 279, 287, 287, 296, 296, 307, 307, 309, 309, 326, 326, 330, 330]}, "(0, 0, ζ)": {"ζ = 0": [0, 0, 0, 50, 75, 76, 78, 83, 91, 93, 99, 111, 116, 119, 120, 126, 135, 141, 154, 158, 160, 173, 178, 180, 182, 183, 191, 191, 192, 204, 209, 212, 224, 231, 233, 233, 235, 236, 238, 241, 247, 251, 252, 258, 268, 269, 274, 285, 288, 292, 306, 317, 318, 323, 323, 324, 332, 339, 394, 396], "ζ = 1/4*": [19, 22, 36, 46, 61, 77, 82, 87, 93, 93, 95, 112, 114, 118, 118, 128, 132, 138, 150, 151, 164, 176, 183, 184, 185, 186, 189, 191, 192, 201, 204, 216, 225, 228, 233, 234, 235, 236, 239, 241, 249, 251, 252, 257, 268, 269, 274, 281, 292, 294, 304, 310, 318, 322, 325, 329, 332, 337, 395, 396], "ζ = 1/2": [35, 35, 42, 42, 69, 69, 80, 80, 92, 92, 103, 103, 115, 115, 124, 124, 133, 133, 148, 148, 171, 171, 186, 186, 187, 187, 192, 192, 193, 193, 211, 211, 226, 226, 234, 234, 236, 236, 240, 240, 251, 251, 253, 253, 268, 268, 277, 277, 296, 296, 304, 304, 318, 318, 330, 330, 334, 334, 395, 395]}}, "density_of_states": {"bin_width_cm-1": 20, "percent_of_modes": [0, 1, 1, 4, 5, 6, 6, 6, 7, 7, 9, 7, 10, 8, 8, 7, 5, 2, 1, 0]}, "mean_frequency_cm-1": 209, "mean_frequency_by_element_cm-1": {"Y": 133, "Sc": 207, "S": 236}, "debye_temperature_of_the_mean_frequency_K": 401, "widest_gap_cm-1": 0, "zero_point_energy_meV_per_atom": 38.9, "vibrational_free_energy_meV_per_atom": {"50 K": 39, "100 K": 36, "200 K": 22, "298 K": -3, "600 K": -120, "1000 K": -334}, "vibrational_entropy_J_per_K_mol_atoms": {"50 K": 2.0, "100 K": 7.8, "200 K": 19.6, "298 K": 28.2, "600 K": 44.8, "1000 K": 57.3}, "isochoric_heat_capacity_J_per_K_mol_atoms": {"50 K": 4.6, "100 K": 12.8, "200 K": 20.4, "298 K": 22.7, "600 K": 24.4, "1000 K": 24.7}, "isochoric_specific_heat_at_298_K_J_per_g_K": 0.493, "mean_on_site_force_constant_N_per_m": {"Y": 111, "Sc": 131, "S": 113}, "rms_displacement_along_one_axis_at_298_K_Å": {"Y": 0.092, "Sc": 0.094, "S": 0.089}, "rms_displacement_along_one_axis_at_0_K_Å": {"Y": 0.042, "Sc": 0.048, "S": 0.051}, "rms_displacement_by_axis_at_298_K_Å": {"Y": {"a": 0.113, "b": 0.074, "c": 0.085}, "Sc": {"a": 0.117, "b": 0.078, "c": 0.083}, "S": {"a": 0.098, "b": 0.082, "c": 0.086}}}, "structure": {"cell": {"a": 7.918, "b": 3.726, "c": 13.944}, "sites": [["Y", "4c", 0.1337, 0.25, 0.2024], ["Sc", "4c", 0.3067, 0.25, 0.9616], ["S", "4c", 0.0102, 0.25, 0.3909], ["S", "4c", 0.157, 0.25, 0.795], ["S", "4c", 0.3437, 0.25, 0.5552]], "relaxed_in": "r²SCAN", "starting_structure": "a calculated one from the Alexandria database"}, "ground_state": {"method": "r²SCAN", "program": "dft", "energy_above_hull_meV_per_atom": 59, "magnetic_order": "none"}, "notes_on_the_results": {"notes": ["The zone's boundary is listed only where a wave doubles the cell. The softest mode there has 43% of its kinetic energy on S, 42% on Sc and 15% on Y. Sc moves furthest.", "The spectrum has no gap wider than 6 cm⁻¹.", "The remaining notes are on the crystal's structure and ground state.", "Another structure of this formula, one from our own calculations in space group Cmcm, lies 50 meV per atom below the crystal.", "At its size, the gap in r²SCAN is typically 20 to 40% too narrow, by our tests, and can be under half the real one."]}, "run_times": {"this_property": ["r²SCAN single point, 83 runs: from 13 s (20 atoms, 128 k-points) to 3.1 min (40 atoms, 64 k-points) on 16 vCPUs, summing to 96 min.", "r²SCAN DFPT permittivity and Born charges with their ground state (20 atoms, 96 k-points, further k-points of its own for the field's response): 91 s on 16 vCPUs (Intel Xeon).", "phonopy, phonon spectrum and thermal properties from given force constants (20 atoms): 6 s on 4 vCPUs (Intel Xeon).", "phonopy, phonon density of states from given force constants (20 atoms): 2 s on 4 vCPUs (Intel Xeon).", "phonopy, phonon dispersion from given force constants (20 atoms): 2 s on 4 vCPUs (Intel Xeon).", "Together these used 26 vCPU-hours."]}}